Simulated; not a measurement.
{"formula": "TlLa2IO8", "space_group": "C2/m", "property": "refractive index and optical absorption", "method": {"name": "r²SCAN by independent particles, moved to HSE06's gap, without excitons, local fields, phonons or spin–orbit coupling", "program": "dft", "known_error": "In our tests on 54 crystals with direct gaps over 1.2 eV, it missed the refractive index measured below the gap by 3% on average, while Abbe numbers were about a quarter too high, and absorption near the edge was often only half the measured."}, "notes": ["If p, d or f levels of Tl and I form a band edge, spin–orbit coupling mixes them, which can brighten a weak or forbidden transition, though not one that parity forbids, and can shrink the spread between polarisations. r²SCAN misplaces the f levels of La, so the transitions from or to them are unreliable.", "The onsets share the error of HSE06's gap. In our tests on 150 semiconductors to which it gave 1 to 4 eV, HSE06 missed the measured gap by 0.3 eV on average, and was up to about 1 eV too narrow in ionic ones.", "In our tests on five halides of Tl or Pb, HSE06's gap with the coupling was 0.4 to 1.0 eV narrower than the measured one.", "The remaining notes are on the crystal's structure and ground state.", "The gap in r²SCAN is typically 20 to 30% too narrow, by our tests."], "values": {"refractive_index_at_long_wavelengths": 1.99, "electronic_permittivity": 3.96, "refractive_index_at_589_nm": 2.04, "refractive_index_at_589_nm_by_polarisation": {"along b": 1.91, "at 8° from c": 2.07, "nearly perpendicular to the bc plane": 2.13}, "birefringence_at_long_wavelengths": 0.204, "birefringence_at_589_nm": 0.224, "abbe_number": 29, "onset_of_direct_absorption_at_1_per_μm_eV": 4.12, "onset_above_band_gap_eV": 1.0, "onset_of_direct_absorption_at_10_per_μm_eV": 4.58, "direct_absorption_at_589_nm_per_μm": 0, "efficiency_of_an_ideal_solar_cell_0.5_μm_thick_by_direct_absorption_percent": 0.1}, "structure": {"cell": {"a": 6.714, "b": 7.244, "c": 7.511, "beta": 92.47}, "sites": [["Tl", "2a", 0, 0, 0], ["La", "4i", 0.4526, 0, 0.7405], ["I", "2c", 0, 0, 0.5], ["O", "4i", 0.2726, 0, 0.4603], ["O", "4i", 0.2952, 0, 0.0212], ["O", "8j", 0.0457, 0.1757, 0.6847]], "relaxed_in": "r²SCAN", "starting_structure": "a calculated one from the Alexandria database"}, "ground_state": {"method": "r²SCAN", "program": "dft", "energy_above_hull_meV_per_atom": 69, "magnetic_order": "none"}, "notes_on_the_results": {"notes": ["Every transition is moved up by 1.10 eV, which makes the least direct gap 3.12 eV, as in HSE06. That is also its band gap.", "The transition across r²SCAN's least direct gap, at Γ, is forbidden or nearly so: its Kane energy 2|p|²/m is under 0.01 eV. The first transition at that point whose mean Kane energy is 1 eV or more lies 1.19 eV higher.", "Direct absorption that is under 1 per μm, but can still matter in a thick piece, begins at the least direct gap of 3.12 eV.", "Some polarisation reaches 1 per μm at 3.87 eV, and at 4.24 eV all of them do, a spread of 0.37 eV. The first polarisation lies along b and the last nearly perpendicular to the bc plane, 90° apart.", "Up to 10 eV, the mean ε₂, smoothed by 0.1 eV, has peaks of 2.6 at 6.0 eV, 4.5 at 8.0 eV and 4.0 at 8.7 eV.", "Sunlight (AM1.5G) offers 1.3 mA/cm² above the band gap of 3.12 eV, of which a film 500 nm thick on a mirror, with no reflection at its front, absorbs 0.1. With only the radiative loss of a perfect absorber with that gap, a film's efficiency would be 0.1%."]}, "run_times": {"this_property": ["HSE06 single point with band energies (12 atoms, 75 k-points, bands at 5 k-points): 22 s on 16 vCPUs (AMD EPYC).", "r²SCAN single point with independent-particle optics (12 atoms, 100 k-points, 50-point k-mesh for the optics, 113 bands, k·p interpolation between the k-points): 91 s on 4 vCPUs (AMD EPYC).", "r²SCAN single point with independent-particle optics (12 atoms, 100 k-points, 1 k-point for the optics, 43 empty bands): 16 s on 4 vCPUs (AMD EPYC).", "Together these used 13 vCPU-minutes."]}}